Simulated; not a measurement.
{"formula": "KF", "space_group": "Fm-3m", "property": "the optical frequencies, with the atoms that move in each", "method": {"name": "lattice dynamics at Γ, starting from the crystal as relaxed in r²SCAN+D4", "program": "our DFT code", "run_in": "r²SCAN+D4", "as_run": ["Our DFT code calculated the vibrations at Γ from displacements in r²SCAN+D4, for the relaxed crystal."], "in_general": "The harmonic frequencies at the zone centre of the primitive cell are calculated in the ground state's own method and magnetic order, for a metal or an insulator. They leave out the longitudinal shift, anharmonicity and the rest of the zone, so they can't show that a crystal is stable. Against 15 or more crystals' measurements, r²SCAN's and HSE06's highest frequency was typically 2 or 3% off, more if soft. Our DFT code gives the force constants, or VASP the forces on displaced atoms, from which our own scripts take them. The scripts impose the crystal's symmetry and the acoustic sum rule, and find the modes."}, "notes": ["Our DFT code calculated the vibrations at Γ from displacements in r²SCAN+D4, for the relaxed crystal."], "values": {"lowest_optical_vibration_at_Γ_in_cm⁻¹": 197, "highest_vibration_at_Γ_without_the_longitudinal_shift_in_cm⁻¹": 197}, "structure": {"cell": {"a": 5.306}, "sites": [["K", "4a", 0, 0, 0], ["F", "4b", 0.5, 0.5, 0.5]], "relaxed_in": "r²SCAN+D4", "starting_structure": "a measured one from the Crystallography Open Database"}, "notes_on_the_results": {"notes": ["Optical vibrations at Γ in cm⁻¹: 197 (×3). Its kinetic energy is 67% F and 33% K. In a polar crystal these are the transverse frequencies.", "Each element's frequency in cm⁻¹, if one of its atoms moved in every primitive cell, all in step, with the other atoms held, as a root mean square over sites and directions: K 112 and F 161. That leaves out the forces between an atom and its own copies, the nearest 3.8 Å away, so an atom that moved alone could be far faster. The root mean square of all the frequencies at Γ, with the three acoustic ones as zero, is 139 cm⁻¹."]}, "run_times": {"this_calculation": ["Our DFT code, r²SCAN+D4 finite-difference Γ-point phonons with their ground state (2 atoms, 6×6×6 k-mesh): 6 s on 4 vCPUs (Intel Xeon)."]}}